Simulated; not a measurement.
{"material": "amorphous SiO₂/largely crystalline HfO₂ with an oxide layer of 75% P and 25% Nb", "family": "dipole layers between amorphous silica and largely crystalline hafnia", "design": {"dopant": "Nb", "codopant": "P", "share": 75}, "added_cations_1e14_per_cm2": {"Nb": 1.81, "P": 5.44}, "method": "Learned potentials made this structure. NEP89 quenched the two films, and PET-MAD relaxed them, and then, with every mass set to 25 u, melted the middle of the stack at 5000 K, held it at 3200 K for 4.5 ps, cooled it to 1400 K in 9 ps and then to 100 K, and relaxed it. r²SCAN at 500 eV (PAW, Γ point, dipole correction) then relaxed it for up to 12 steps, towards 0.12 eV/Å. Atoms tagged 0 stayed where the potentials put them, and those tagged 2 moved as one body. The undoped stacks' and crystalline oxides' values were calculated beforehand in the DFT code, with the same PAW files. A threshold shift is the vacuum step of a blank, which is the same stack with a layer of HfO₂, less this stack's. Each film's order is measured by the strongest Bragg peak of its outermost 12 cations, which is 1 in a perfect crystal. With only that many atoms, even a glass has a sizeable peak by chance. They are mostly atoms that are held during the melt, so either film can be less ordered nearer the layer. A cell counts only if a chain of bonds to oxygen joins the silica to the hafnia. By our own rule, a bond is within 1.25 times the sum of two covalent radii, or 3.1 Å for Ag, Cd, Hg, Tl, Pb, Bi and Po. This test wasn't applied to the blank's cells, or to those of the check against measurements. In trials with P alone, no chain of bonds joined the silica to the hafnia in 3 of 16 cells. The shift of such a cell is that of two separate faces with the oxide between them, and not of a bonded gate stack.", "check_against_measurements": "This method missed its check: for six elements, differences between mean shifts were 0.32 V off, where 0.25 was allowed and predicting no change gives 0.44. That supports a large change's direction, and not its size. The other quantities are unchecked. No measured shift was compared for Nb. No measured shift was compared for P.", "limits": "There is no silicon channel, gate metal or fixed charge, and the layer was put at the interface by hand. The potentials have no explicit long-range electrostatics. PET-MAD's energies favour large dipoles more than r²SCAN's do, so it probably exaggerates differences between layers. The slab's free faces can set its gap. The melt's height is fixed by an assumed volume for each oxide, which the added thickness mostly repeats.", "zero_of_the_shifts": "The blank only adds HfO₂ to HfO₂, which should shift nothing, yet its vacuum step lies 0.26 ± 0.05 V from that of the stack with no layer, for an unknown cause. So the zero of these shifts is unsure by about that much, and those from the blank were mostly more negative than the measured ones.", "threshold_shift_of_all_cells_V": {"mean": -0.595, "standard_error": 0.086, "cells": 114, "mean_from_the_stack_with_no_layer": -0.318}, "r2SCAN": {"vacuum_step_hafnia_less_silica_eV": -0.776, "slab_gap_eV": 4.077, "highest_filled_state_shares": {"O": 0.95, "Si": 0.0, "Hf": 0.04, "P": 0.0, "Nb": 0.0}, "lowest_empty_state_shares": {"O": 0.34, "Si": 0.01, "Hf": 0.03, "P": 0.01, "Nb": 0.61}, "threshold_shift_V": -0.606, "largest_force_left_eV_per_angstrom": 0.101, "dopants": {"Nb": {"effective_coordination_number": 4.3, "oxygen_bond_angstrom": 1.884, "share_of_its_oxygens_on_Si": 0.11, "share_of_its_oxygens_on_Hf": 0.44}, "P": {"effective_coordination_number": 3.85, "oxygen_bond_angstrom": 1.538, "share_of_its_oxygens_on_Si": 0.18, "share_of_its_oxygens_on_Hf": 0.5}}, "strongest_Bragg_peak_of_the_outermost": {"Hf": 1.0, "Si": 0.65}, "fewest_bonds_to_cut_to_part_the_films": 5, "Si_O_Si_bridges": 45, "oxygens_on_one_Si": 6, "O_O_bonds": 0}, "structure_from_the_learned_potentials": {"cell_angstrom": [10.5, 10.5, 30.0], "elements": "O O O O O O O O Si O Si O O O Si O Si O O Si O Si O O Si Si Si O O O Si O O O Si O Si O O O Si O O O O O O O O Si Si Si Si O Si O O O O Si O O Si O Si O Si O O O Si Si Hf O O Hf Hf O O O O Hf O O O O O Hf O Hf O O O O Hf O O Hf O Hf O Hf O O O O O O Hf O O O O Hf Hf Hf O Hf O O Hf O O O Hf O Hf O O O Hf Hf O O Hf O Hf O O O Hf O Hf O O O O P O O P O P O O O O O Nb O O O O O P O P O P O O Nb", "tags": "0010101011011011001010000001111001010101011010001010001011110011101010112121222212122121111211212112121222112222121121221121221221221121111212111111111111111111111111111111", "positions_angstrom": [[5.346, 7.885, 5.397], [6.791, 5.822, 5.798], [7.084, 10.021, 10.083], [0.037, 2.566, 6.613], [8.662, 8.187, 11.043], [3.437, 4.273, 8.032], [2.764, 6.055, 11.488], [1.665, 0.792, 5.644], [2.999, 9.615, 10.56], [7.417, 2.001, 10.054], [1.586, 2.216, 6.407], [0.275, 6.79, 11.385], [1.633, 0.061, 10.255], [2.336, 8.826, 7.143], [7.976, 0.648, 9.384], [1.862, 3.533, 9.94], [7.77, 0.373, 6.245], [4.191, 5.452, 5.773], [9.545, 4.631, 10.077], [1.474, 7.513, 7.62], [5.434, 2.335, 11.862], [8.383, 5.905, 6.067], [7.542, 0.557, 7.841], [5.347, 9.317, 7.593], [9.937, 8.491, 5.857], [5.214, 8.133, 8.708], [2.143, 9.734, 5.782], [1.444, 4.303, 12.546], [6.539, 8.874, 12.361], [3.873, 8.723, 9.5], [0.211, 0.558, 10.923], [5.153, 6.782, 7.792], [8.458, 3.424, 7.932], [2.805, 2.191, 11.997], [2.932, 2.97, 8.847], [4.089, 0.093, 11.25], [5.375, 6.476, 6.195], [5.861, 10.289, 14.444], [8.534, 5.994, 7.692], [2.277, 8.509, 11.484], [9.028, 3.075, 6.434], [7.425, 0.902, 12.481], [7.226, 4.922, 9.826], [8.937, 9.77, 5.946], [3.974, 4.584, 13.143], [9.098, 7.178, 5.32], [3.725, 9.862, 5.341], [1.899, 6.135, 6.84], [9.549, 0.416, 9.789], [8.52, 4.809, 8.802], [7.132, 8.634, 10.861], [2.922, 4.879, 6.601], [5.168, 9.394, 5.964], [10.449, 7.977, 7.311], [6.997, 10.099, 13.306], [0.84, 8.941, 5.078], [6.24, 7.707, 9.889], [0.266, 2.11, 11.404], [0.548, 3.158, 16.71], [1.56, 3.068, 11.467], [6.382, 10.398, 5.532], [2.355, 1.893, 7.793], [1.718, 7.137, 10.833], [4.095, 2.21, 9.658], [7.005, 2.181, 11.61], [8.192, 1.866, 5.737], [4.119, 1.719, 11.207], [2.261, 3.598, 5.809], [1.656, 7.192, 9.208], [8.988, 4.465, 5.582], [8.221, 4.686, 11.122], [9.37, 7.137, 12.071], [3.982, 2.406, 24.497], [8.181, 6.771, 16.133], [2.693, 4.159, 24.867], [5.88, 4.088, 19.346], [1.316, 4.158, 23.397], [0.194, 9.408, 23.101], [7.974, 5.901, 22.907], [7.968, 9.403, 22.906], [4.496, 7.271, 17.859], [3.978, 9.406, 24.498], [7.624, 9.627, 16.821], [5.447, 5.907, 23.099], [5.132, 7.656, 24.918], [4.569, 5.464, 20.122], [2.72, 9.406, 22.915], [8.037, 5.086, 17.152], [7.005, 4.124, 21.152], [0.06, 3.688, 18.688], [7.068, 5.983, 19.18], [7.938, 7.655, 24.859], [6.796, 0.65, 21.276], [9.53, 3.997, 20.648], [1.315, 7.659, 23.399], [8.82, 3.182, 17.785], [2.687, 0.656, 24.869], [2.45, 9.254, 20.495], [1.907, 4.246, 21.259], [3.984, 5.906, 24.495], [1.313, 0.893, 21.244], [6.567, 4.158, 23.392], [4.571, 2.675, 19.949], [10.379, 7.659, 24.922], [5.134, 4.157, 24.92], [2.69, 7.659, 24.87], [2.788, 4.795, 16.067], [1.836, 2.825, 19.083], [9.227, 9.406, 24.49], [2.724, 5.91, 22.914], [0.196, 2.408, 23.101], [5.443, 9.408, 23.102], [0.605, 9.878, 19.599], [9.229, 2.407, 24.491], [5.522, 0.759, 19.627], [5.541, 7.353, 19.645], [5.13, 0.657, 24.922], [2.767, 2.429, 20.678], [7.937, 0.659, 24.855], [10.377, 0.657, 24.919], [9.788, 7.619, 15.507], [6.731, 7.568, 21.311], [7.94, 4.16, 24.868], [9.186, 7.691, 20.64], [6.56, 0.658, 23.39], [7.97, 2.415, 22.907], [7.938, 9.211, 20.786], [0.199, 5.909, 23.106], [10.381, 4.156, 24.921], [7.379, 1.786, 15.876], [1.313, 0.658, 23.397], [9.228, 5.905, 24.493], [2.286, 6.309, 18.714], [5.209, 0.722, 17.587], [6.563, 7.658, 23.389], [3.69, 0.378, 20.428], [2.723, 6.042, 20.776], [1.483, 7.605, 21.274], [2.596, 8.767, 18.454], [2.722, 2.404, 22.915], [8.544, 5.844, 20.585], [5.444, 2.408, 23.102], [8.254, 2.394, 20.836], [3.901, 7.854, 20.674], [6.963, 2.249, 19.334], [8.602, 10.062, 19.006], [0.237, 9.522, 14.76], [0.046, 0.555, 20.345], [9.605, 0.667, 16.981], [8.354, 5.893, 12.132], [9.925, 10.426, 13.891], [7.861, 3.45, 12.078], [9.021, 9.902, 17.558], [8.441, 9.853, 14.072], [10.302, 10.288, 12.356], [6.244, 4.319, 17.453], [9.549, 5.498, 18.63], [0.526, 6.064, 15.782], [6.372, 0.4, 16.198], [9.876, 8.692, 17.276], [8.717, 4.092, 15.442], [9.566, 7.534, 13.574], [9.92, 1.398, 14.302], [6.182, 9.283, 19.502], [2.72, 5.237, 12.834], [10.033, 1.784, 19.591], [2.972, 7.406, 17.868], [2.205, 6.254, 13.989], [2.049, 5.944, 15.586], [2.513, 7.334, 16.342], [9.369, 0.364, 21.316], [9.495, 2.539, 16.006]]}, "structure_after_r2SCAN": {"cell_angstrom": [10.5, 10.5, 30.0], "elements": "O O O O O O O O Si O Si O O O Si O Si O O Si O Si O O Si Si Si O O O Si O O O Si O Si O O O Si O O O O O O O O Si Si Si Si O Si O O O O Si O O Si O Si O Si O O O Si Si Hf O O Hf Hf O O O O Hf O O O O O Hf O Hf O O O O Hf O O Hf O Hf O Hf O O O O O O Hf O O O O Hf Hf Hf O Hf O O Hf O O O Hf O Hf O O O Hf Hf O O Hf O Hf O O O Hf O Hf O O O O P O O P O P O O O O O Nb O O O O O P O P O P O O Nb", "tags": "0010101011011011001010000001111001010101011010001010001011110011101010112121222212122121111211212112121222112222121121221121221221221121111212111111111111111111111111111111", "positions_angstrom": [[5.346, 7.885, 5.397], [6.791, 5.822, 5.798], [7.242, 10.009, 10.085], [0.037, 2.566, 6.613], [8.801, 8.066, 10.889], [3.437, 4.273, 8.032], [2.914, 6.039, 11.325], [1.665, 0.792, 5.644], [2.995, 9.56, 10.514], [7.461, 2.006, 10.042], [1.586, 2.216, 6.407], [0.372, 6.603, 11.394], [1.686, 0.044, 10.158], [2.336, 8.826, 7.143], [8.044, 0.673, 9.358], [1.896, 3.53, 9.959], [7.77, 0.373, 6.245], [4.191, 5.452, 5.773], [9.524, 4.605, 10.084], [1.474, 7.513, 7.62], [5.496, 2.119, 11.875], [8.383, 5.905, 6.067], [7.542, 0.557, 7.841], [5.347, 9.317, 7.593], [9.937, 8.491, 5.857], [5.214, 8.133, 8.708], [2.143, 9.734, 5.782], [1.685, 4.294, 12.543], [6.814, 8.843, 12.35], [3.844, 8.638, 9.466], [0.286, 0.578, 10.835], [5.153, 6.782, 7.792], [8.458, 3.424, 7.932], [2.848, 2.076, 11.977], [2.932, 2.97, 8.847], [4.122, 0.003, 11.174], [5.375, 6.476, 6.195], [6.176, 10.271, 14.446], [8.534, 5.994, 7.692], [2.248, 8.476, 11.45], [9.028, 3.075, 6.434], [7.656, 0.897, 12.44], [7.214, 4.951, 9.811], [8.937, 9.77, 5.946], [4.279, 4.471, 12.731], [9.098, 7.178, 5.32], [3.725, 9.862, 5.341], [1.899, 6.135, 6.84], [9.636, 0.487, 9.689], [8.52, 4.809, 8.802], [7.281, 8.599, 10.807], [2.922, 4.879, 6.601], [5.168, 9.394, 5.964], [10.449, 7.977, 7.311], [7.268, 10.084, 13.273], [0.84, 8.941, 5.078], [6.276, 7.755, 9.871], [0.331, 2.108, 11.393], [1.101, 3.008, 16.588], [1.65, 3.032, 11.484], [6.382, 10.398, 5.532], [2.355, 1.893, 7.793], [1.762, 7.078, 10.8], [4.112, 2.207, 9.65], [7.065, 2.134, 11.607], [8.192, 1.866, 5.737], [4.162, 1.627, 11.17], [2.261, 3.598, 5.809], [1.629, 7.18, 9.192], [8.988, 4.465, 5.582], [8.186, 4.694, 11.116], [9.463, 7.071, 12.01], [4.725, 2.21, 24.4], [8.688, 6.705, 16.119], [3.436, 3.963, 24.77], [6.551, 3.896, 19.292], [2.06, 3.962, 23.301], [0.938, 9.212, 23.004], [8.718, 5.705, 22.81], [8.712, 9.207, 22.809], [5.182, 7.082, 17.752], [4.722, 9.21, 24.401], [8.153, 9.577, 16.769], [6.191, 5.711, 23.003], [5.876, 7.46, 24.822], [5.283, 5.306, 20.07], [3.464, 9.21, 22.818], [8.63, 5.004, 17.123], [7.711, 3.938, 21.071], [0.704, 3.548, 18.57], [7.769, 5.797, 19.097], [8.682, 7.459, 24.762], [7.506, 0.465, 21.193], [10.215, 3.828, 20.544], [2.059, 7.463, 23.302], [9.403, 3.087, 17.734], [3.431, 0.46, 24.772], [3.12, 9.058, 20.363], [2.606, 4.061, 21.172], [4.728, 5.71, 24.398], [1.989, 0.71, 21.129], [7.311, 3.962, 23.296], [5.228, 2.498, 19.886], [11.122, 7.463, 24.826], [5.878, 3.961, 24.823], [3.434, 7.463, 24.774], [3.182, 4.588, 15.786], [2.496, 2.698, 18.972], [9.97, 9.21, 24.393], [3.468, 5.714, 22.817], [0.94, 2.213, 23.004], [6.186, 9.213, 23.006], [1.278, 9.713, 19.467], [9.972, 2.212, 24.394], [6.186, 0.576, 19.581], [6.24, 7.183, 19.545], [5.874, 0.462, 24.825], [3.414, 2.245, 20.558], [8.681, 0.463, 24.758], [11.121, 0.461, 24.822], [10.226, 7.559, 15.372], [7.455, 7.361, 21.203], [8.684, 3.964, 24.771], [9.903, 7.53, 20.55], [7.304, 0.462, 23.293], [8.714, 2.219, 22.81], [8.642, 9.032, 20.692], [0.943, 5.713, 23.009], [11.125, 3.96, 24.824], [7.892, 1.729, 15.851], [2.057, 0.462, 23.3], [9.972, 5.709, 24.396], [3.0, 6.066, 18.597], [5.765, 0.608, 17.582], [7.306, 7.462, 23.292], [4.35, 0.183, 20.333], [3.435, 5.846, 20.686], [2.199, 7.41, 21.171], [3.245, 8.537, 18.332], [3.466, 2.208, 22.819], [9.241, 5.688, 20.508], [6.188, 2.213, 23.005], [8.946, 2.212, 20.735], [4.592, 7.686, 20.539], [7.626, 2.061, 19.254], [9.261, 9.931, 18.924], [0.572, 9.455, 14.563], [0.724, 0.381, 20.227], [10.15, 0.592, 16.88], [8.379, 5.89, 12.134], [10.204, 10.383, 13.776], [7.788, 3.478, 12.077], [9.575, 9.824, 17.446], [8.718, 9.881, 14.044], [10.427, 10.232, 12.218], [6.846, 4.202, 17.4], [10.249, 5.372, 18.534], [1.06, 6.093, 15.61], [6.871, 0.341, 16.15], [10.428, 8.622, 17.113], [9.274, 4.045, 15.374], [9.698, 7.549, 13.482], [10.306, 1.347, 14.179], [6.866, 9.108, 19.428], [3.022, 5.186, 12.638], [10.712, 1.614, 19.482], [3.657, 7.181, 17.762], [2.736, 6.222, 13.839], [2.566, 5.847, 15.422], [3.194, 7.115, 16.231], [10.067, 0.184, 21.218], [9.998, 2.464, 15.928]]}, "notes_on_the_results": {"note": "This is one small cell. Its step scatters from cell to cell by 0.6 to 1.2 V, depending on the layer, so only the mean of many is a prediction. A state's shares are as the DFT code divides it among the atoms, and another division would give other shares. In 30 of the 114 cells in the mean, cutting 3 bonds or fewer would part the two films. The other 84 have a mean shift of −0.62 ± 0.10 V."}, "run_times": ["melt and quench of 2 cells with the learned potential PET-MAD, 64 runs (172 atoms): 2,128 to 6,033 s each on 4 vCPUs (AMD EPYC, Intel Xeon).", "r²SCAN relaxation, 127 runs (172 atoms): 105 to 955 s each on 16 vCPUs (AMD EPYC, Intel Xeon).", "HSE06 single point, 3 runs (172 atoms): 422 to 523 s each on 16 vCPUs (AMD EPYC, Intel Xeon)."]}